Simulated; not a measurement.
{"formula": "ZrSi2O6", "space_group": "C2/c", "property": "point defect", "of": {"defect": "O vacancy", "site": ["O", "8f", 0.1442, 0.4998, 0.9595]}, "method": {"name": "r²SCAN supercell at one k-point, searched from several starting structures in PBEsol, corrected for its size, and set against HSE06's band edges", "program": "VASP 6.6.1, with our DFT code for the band edges and the permittivity, and pydefect 0.10.1 for the correction", "known_error": "Seven anion vacancies' levels were 0.6 eV from measured ones on average; formation energies were 0.5 eV off for Schottky and Frenkel pairs, nearly all in halides, and a like calculation of neutral oxygen vacancies was 0.8 eV off."}, "notes": ["The remaining notes are on the crystal's structure and ground state.", "The gap in r²SCAN is typically 20 to 30% too narrow, by our tests."], "caution": "Some of these results are doubtful; see the notes after them.", "structure": {"cell": {"a": 9.901, "b": 9.202, "c": 5.373, "beta": 109.2}, "sites": [["Zr", "4e", 0, 0.1175, 0.25], ["Si", "8f", 0.2011, 0.4208, 0.2432], ["O", "8f", 0.1228, 0.0643, 0.6418], ["O", "8f", 0.1447, 0.2553, 0.2124], ["O", "8f", 0.1442, 0.4998, 0.9595]], "relaxed_in": "r²SCAN", "starting_structure": "a calculated one from the Alexandria database"}, "values": {"host_band_gap_eV": 6.79, "stable_charges": [2, 0, -1], "further_charges_may_be_stable": true, "transition_levels": [{"charges": "+2/0", "above_valence_band_eV": 3.84, "below_conduction_band_eV": 2.95}, {"charges": "0/-1", "above_valence_band_eV": 6.25, "below_conduction_band_eV": 0.54}], "formation_energy_with_fermi_level_at_valence_band_top_eV": {"+2": -6.36, "0": 1.32, "-1": 7.57}, "formation_energy_with_fermi_level_in_mid_gap_eV": 0.43, "growth_for_these_energies": {"favours_the_defect": "most", "chemical_potentials_from_elements_at_0_K_eV": {"O": -4.53}, "in_equilibrium_with": ["the phases into which the crystal would decompose, in its place", "elemental Si", "solid SiO₂ from the Materials Project"]}, "opposite_growth": {"chemical_potentials_from_elements_at_0_K_eV": {"O": -1.1}, "in_equilibrium_with": ["the phases into which the crystal would decompose, in its place", "O₂ gas at 1000 K and 1 bar"], "adds_to_formation_energy_eV": 3.43}, "unpaired_electrons": {"+2": 0, "0": 0, "-1": 1}, "capture_of_a_carrier": {"charge_before": -1, "captures": "hole", "zero_phonon_line_eV": 6.25, "relaxation_energy_eV": 1.32, "mean_phonon_energy_meV": 71, "huang_rhys_factor": 18.5, "classical_barrier_to_nonradiative_capture_eV": 4.62, "emission_peak_if_radiative_eV": 4.93, "emission_width_at_300_K_eV": 0.77}}, "ground_state": {"method": "r²SCAN", "program": "our DFT code", "energy_above_hull_meV_per_atom": 58, "magnetic_order": "none"}, "notes_on_the_results": {"notes": ["Charges from +2 to −4 were calculated, in a supercell of 72 atoms whose images lie 9.9 Å apart. There, at one mean-value k-point, away from Γ, VASP relaxed 22 defect structures with PBEsol, and then, with r²SCAN, the best at each charge that the defect held. A relaxation stops, often at its first step in the second functional, once it is predicted to gain under 4 meV more in the first or 8 meV in the second, and that gain is counted. One that runs out of steps may have up to 50 meV left. The size correction (after Kumagai and Oba) uses a static permittivity of 6.6 to 8.1 by axis. Of three sites it is on the one that is lowest at a charge of +2, by 0.72 and 1.21 eV in PBEsol. Its other charges were started only there, and on another site its levels may differ.", "Aligned by the mean electrostatic potential, HSE06's valence-band top lies 0.82 eV below r²SCAN's, and its conduction-band bottom 0.38 eV above r²SCAN's, whose gap is 5.58 eV with the supercell's settings. Unless it is said below, a deep level stays put while those edges move, so its depth changes by that edge's shift.", "The level (+2/0) takes more than one electron at once (negative U), and there the charge +1 lies 0.65 eV higher with its electron self-trapped (and its self-interaction taken out).", "At a charge of +2, one Si atom nearby moves 1.3 Å away from the site, and then has 4 O at 1.59 to 1.76 Å, while one other Si atom moves 0.9 Å away from the site. At a charge of 0, its 2 nearest Si (at first 1.62 Å away) move about 0.25 Å inwards. At a charge of −1, with one unpaired electron and 87% of the atoms' spin on two Zr, its 2 nearest Si (at first 1.62 Å away) move about 0.25 Å inwards. At a charge of −3, with one unpaired electron and 86% of the atoms' spin on two Zr, its 2 nearest Si (at first 1.62 Å away) move about 0.25 Å inwards.", "These energies put the crystal 58 meV per atom above its competing phases of other formulas, so it is taken as level with them, which narrows the chemical potentials' range or fixes them.", "At a charge of −1 the defect can capture a hole from the valence-band top, which frees 6.25 eV. The atoms then move, by 3.1 amu^½ Å in mass-weighted distance, and give 1.32 eV to phonons, so the emission peaks at 4.93 eV. Of that relaxation, 0.29 eV is the correction for the cell's size, mostly for the ions' polarisation beyond it. The motion and its forces are only those within the cell. By the forces that set off that motion, the phonons' mean energy is 71 meV, and so the Huang–Rhys factor is 18. That makes the band 0.72 eV wide at half its height in the cold, and 0.77 eV at 300 K. The two states' parabolas cross 4.6 eV up, which is the classical barrier to capture without light. Any error in HSE06's gap passes into these energies. Stiff modes rule the phonons' mean energy, so the Huang–Rhys factor is a lower bound. The hole is taken from its band's edge, though by this method it first traps itself in this crystal, by 0.84 eV, which would lower the zero-phonon line by as much. In our tests in GaN, this method's emission peaks were 0.15 to 0.9 eV too low.", "At a charge of −3 the defect has more electrons than its kind usually holds. The extra electrons may be trapped on the host's atoms beside it, and no run shows whether they would be lower if trapped far away.", "These further numbers aren't settled. A state at a charge of −2 isn't counted, since this method can't put a further, loosely held electron on the same footing as the trapped first one. If it is counted, then by r²SCAN's own states, at +2, +1, 0, −1, −2, −3 and −4, without the trapped one, the metastable (−2/−3) lies 0.99 eV below the conduction-band bottom. A carrier in a wide orbital is counted from its band edge there, and moves with it from r²SCAN to HSE06. The energy of so spread an electron depends on the cell. At its one k-point, the perfect crystal's lowest empty level lies 0.01 eV above the conduction-band bottom.", "At a charge of −3, but for the move of the conduction-band bottom to HSE06's, electrons are bound hardly more deeply than in the perfect crystal, if at all, and may lie on the host. So that charge isn't counted. Whether a charge more negative than −1 is stable isn't known, since that turns on an energy that this method can't give.", "These numbers aren't settled, and are only for information. With the Fermi level at the valence-band top, the formation energy came out at 20.81 eV at a charge of −3 and 27.78 eV at −4. Counted from the valence-band top, the runs put the level (−1/−3) at 6.62 eV.", "With the Fermi level at the valence-band top, the formation energy is −1.87 eV at a charge of +1. By these runs that charge is never stable.", "O₂ is taken as no richer than at 1000 K and 1 bar, and all else is at 0 K. With the Fermi level less than 3.18 eV above the valence-band top its energy is below zero, so it would form until it had pushed the Fermi level back. No growth is in equilibrium with so unstable a crystal. Its own atoms' chemical potentials are on average 0.06 eV higher than those that are used, and one element's may be many times that, which would shift the formation energies, but not the levels.", "By this method, the last electron at a charge of −1 is bound hardly more deeply, if at all, than one that traps itself in the perfect crystal, which gains 0.96 eV with its self-interaction avoided. So it may belong or pass to the host, and that charge may not be stable. Only the nearest neighbours are listed, so longer bonds may be left out. HSE06 often makes so wide a gap too narrow, by a few tenths of an eV or, in the widest, by over 2 eV, so levels may lie further from one edge or both than is given, and one just inside the true gap may be missed. The edges' error also passes into the formation energies of charged states, and of those with a shallow or localised carrier."]}, "run_times": {"this_property": ["Our DFT code, r²SCAN single point (18 atoms, 45 k-points): 8 s on 4 vCPUs (Intel Xeon 6975P-C).", "Our DFT code, HSE06 single point with band energies (18 atoms, 24 k-points, bands at 3 k-points): 52 s on 16 vCPUs (Intel Xeon).", "Our DFT code, r²SCAN single point with band energies (18 atoms, 90 k-points, bands at 4 k-points): 53 s on 4 vCPUs (AMD EPYC 7R43).", "Our DFT code, r²SCAN DFPT Γ-point phonons, permittivity and Born charges with their ground state (18 atoms, 45 k-points, further k-points of its own for the field's response): 26 s on 16 vCPUs (AMD EPYC).", "pydefect, finite-size charge corrections, 30 runs: 1 to 3 s each on 4 vCPUs, summing to 56 s.", "Its runs, timed or not, include those on the perfect crystal, and any on an element, but not those behind its hull of competing phases."]}}